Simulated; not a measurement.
{"stack_from_the_bottom_up": "Ti(0001) | Ir(111)", "subject": "The electrical resistance and the adhesion of a clean, sharp join of two conductors, as at the floor of a via in a chip's wiring.", "series": ["Sharp joins with Ti(0001) (what changes is the other conductor, and with it the match of the lattices)", "Sharp joins with Ir(111) (what changes is the other conductor, and with it the match of the lattices)"], "method": {"structure": "Plane-wave PAW r²SCAN in our DFT code, at 0 K, with a smooth cutoff centred on 570 eV and no spin–orbit coupling. The slab has 145 atoms and 100 Å², with vacuum beyond it and a dipole correction. Its crystals share one plane lattice, at which each bulk was relaxed along the normal. Each lead's outer planes keep that bulk's spacing, and the upper ones move as one block. The rest was relaxed with 8 k-points in the plane and 0.2 eV of Gaussian smearing, with spin. The candidate forms were ranked without spin, and only the lowest few were tried with it.", "search": "The learned potentials PET-MAD-XS and PET-MAD proposed forms, in 360 relaxations and short anneals. Those varied each crystal's translation and twin, and the number of each lead's atoms at its face (by whole formula units), which come from or go to its bulk. 2 of 2 independent searches ended within 0.01 J/m² of PET-MAD's lowest. r²SCAN relaxed 7 forms, and the lowest that kept both leads' crystals whole is given. The faces, their terminations and orientation, and the repeat were chosen, and not searched. The interfaces were kept sharp, so mixing and reaction weren't tried.", "resistance": "Landauer transmission at zero bias between two semi-infinite perfect crystals, from plane-wave PAW DFT in our DFT code, in r²SCAN, PBEsol, LAK (the meta-GGA of Lebeda, Aschebrock and Kümmel) and PBEsol+SOC (with spin–orbit coupling), all on one structure. The junction's potential comes from a slab of 290 atoms, with about 15 Å or more of each crystal, k-points that span 38 Å or more, a Gaussian smearing of 0.1 eV and no search for lower electronic states. Each crystal's potential comes from a bulk run of its own. The plane waves fade out smoothly around 570 eV in r²SCAN, 330 eV in PBEsol, 570 eV in LAK and 330 eV in PBEsol+SOC. The conductance per area, G, is averaged over the electrons' energies at 300 K, with the atoms at rest, and is summed over 52 inequivalent k-points in r²SCAN, on a fixed mesh of 10×10. With G₁ and G₂ the perfect crystals' ballistic conductances, the specific resistance is 1/G − (1/G₁ + 1/G₂)/2, a formula that takes the arriving electrons' directions to be randomised. 1 fΩ m² is 10⁻¹⁵ Ω m².", "adhesion": "The work of adhesion parts two materials. A bare lead is left with a perfect, pure face, for which any atoms come from or go to its bulk. Each half keeps the stack's plane lattice, and was shaken and relaxed by r²SCAN, with no search for reconstructions. The energies are single points with 16 k-points and 0.15 eV of smearing, extrapolated to none, each with a search for lower electronic states, which tries other magnetic orders in r²SCAN only. PBEsol and RPBE use r²SCAN's structures, scaled evenly to their own mean volume of the two leads."}, "checks_and_errors": {"resistance": "This method missed its lab check. On sharp joins of 27 pairs of elemental metals, the main method differed from the resistances measured in cold, mostly sputtered multilayers by a factor of 1.8 on average, with 16 too high, and several off by over threefold. A magnet counted by a quarter of the sum of its two spins' resistances. Without the 4 pairs that mix most in those samples the mean factor was 1.6. Where two pairs' measurements differ by over 75%, it ordered them rightly 83% of the time. Through a layer of h-BN it was many orders of magnitude under the one measurement, whose transferred sheet may not have been in clean contact. We found no usable measurement for a conducting liner, a residue or a compound's join. As a second code, SIESTA with TBtrans repeated 88 of our smaller junctions in PBEsol, on the same structures and by the same formula. Of those, 53 had a liner or residue, and 81 were drawn at random. It gave no result on 2 more. It hadn't finished 2 more. Our DFT code's whole resistance differed from SIESTA's by a median 1.9%, and by at most 17%.", "adhesion": "Works of adhesion missed our lab check, on 12 similar pairs, nearly all with Cu. Clean cells at 0 K differed from the measurements, most of which were made hot, by 99% of their size on average (10 too high).", "our_tests_of_these_stacks": "In 12 stacks, longer leads with refined k-points moved the resistance by under 4%, but by 9% through graphene. In eight, denser k-points moved the work by under 1%. Relaxing 4 Å more of each lead moved the work by up to 3%, and the resistance by up to 4% in six joins and by 5, 9 and 21% through three crystalline films. In 12 joins drawn at random, a search of twice the effort from another seed found a form over 0.01 J/m² lower once, by 0.02 J/m². Another orientation can change both values far more.", "limits": "A real join is often rough, mixed or contaminated. A small repeat has no widely spaced misfit dislocations, and fixes the crystals' orientation and strain."}, "layers_in_r²SCAN": {"lower Ti": {"crystal": "hcp", "surface_cells": 13, "principal_strains_in_the_plane_percent": [1.4, 1.4], "strain_along_the_normal_percent": -1.0}, "upper Ir": {"crystal": "fcc", "surface_cells": 16, "principal_strains_in_the_plane_percent": [-1.3, -1.3], "strain_along_the_normal_percent": 0.7, "least_angle_between_its_closest_rows_and_those_of_the_crystal_below_deg": 14}, "atoms_added_to_the_lower_and_the_upper_lead's_perfect_face": [0, 0]}, "resistance": {"by_method": {"r²SCAN": {"specific_resistance_fOhm_m2": 2.46, "conductance_per_fOhm_m2": 0.2881, "perfect_crystal's_ballistic_conductance_per_fOhm_m2": {"lower Ti": 0.668, "upper Ir": 1.91}, "percent_of_channels_reflected": {"lower Ti": 56.8, "upper Ir": 84.9}, "percent_that_must_reflect_for_want_of_a_channel_at_the_same_wavevector_of_this_cell": {"lower Ti": 0.0, "upper Ir": 65.0}, "change_in_the_resistance_on_every_other_k_point_percent": 2.5}, "PBEsol": {"specific_resistance_fOhm_m2": 2.19, "conductance_per_fOhm_m2": 0.3137, "perfect_crystal's_ballistic_conductance_per_fOhm_m2": {"lower Ti": 0.679, "upper Ir": 1.93}, "percent_of_channels_reflected": {"lower Ti": 53.8, "upper Ir": 83.8}, "percent_that_must_reflect_for_want_of_a_channel_at_the_same_wavevector_of_this_cell": {"lower Ti": 0.0, "upper Ir": 65.0}, "change_in_the_resistance_on_every_other_k_point_percent": 1.7}, "LAK": {"specific_resistance_fOhm_m2": 2.73, "conductance_per_fOhm_m2": 0.265, "perfect_crystal's_ballistic_conductance_per_fOhm_m2": {"lower Ti": 0.642, "upper Ir": 1.88}, "percent_of_channels_reflected": {"lower Ti": 58.7, "upper Ir": 85.9}, "percent_that_must_reflect_for_want_of_a_channel_at_the_same_wavevector_of_this_cell": {"lower Ti": 0.0, "upper Ir": 66.0}, "change_in_the_resistance_on_every_other_k_point_percent": 3.2}, "PBEsol+SOC": {"specific_resistance_fOhm_m2": 2.21, "conductance_per_fOhm_m2": 0.3104, "perfect_crystal's_ballistic_conductance_per_fOhm_m2": {"lower Ti": 0.676, "upper Ir": 1.87}, "percent_of_channels_reflected": {"lower Ti": 54.1, "upper Ir": 83.4}, "percent_that_must_reflect_for_want_of_a_channel_at_the_same_wavevector_of_this_cell": {"lower Ti": 0.0, "upper Ir": 64.0}, "change_in_the_resistance_on_every_other_k_point_percent": 2.7}}, "range_across_methods_as_percent_of_their_mean": 22.3, "what_it_adds_to_a_via_of_10_by_10_nm_in_r²SCAN_ohm": 24.6, "specific_resistance_if_the_join_scattered_every_electron_at_random_from_r²SCAN's_leads_fOhm_m2": 1.01}, "adhesion": {"lower Ti | upper Ir": {"work_of_adhesion_J_m2": {"r²SCAN": 5.62, "PBEsol": 5.81, "RPBE": 4.86}, "work_functions_of_the_parted_faces_in_r²SCAN_eV": {"lower half": 3.99, "upper half": 5.58}}}, "with_copper_for_comparison": {"Ti(0001) | Cu(111)": {"specific_resistance_fOhm_m2": {"r²SCAN": 4.8, "PBEsol": 4.22, "LAK": 5.12}, "work_of_adhesion_J_m2": {"r²SCAN": 3.36, "PBEsol": 3.66, "RPBE": 2.77}}, "Cu(111) | Ir(111)": {"specific_resistance_fOhm_m2": {"r²SCAN": 0.486, "PBEsol": 0.488, "LAK": 0.503, "PBEsol+SOC": 0.496}, "work_of_adhesion_J_m2": {"r²SCAN": 3.39, "PBEsol": 3.57, "RPBE": 2.62}}}, "bonds_and_charges_in_r²SCAN": {"lower Ti | upper Ir": {"spacing_of_the_two_first_layers_A": 2.18, "their_ranges_of_heights_A": [0.06, 0.16], "pairs_of_the_two_materials": {"Ti-Ir": {"shortest_A": 2.39, "within_3.43_A": {"per_nm2": 48.1, "mean_A": 2.84}}}, "atoms_at_the_interface": {"lower Ti": {"Ti": {"atoms": 13, "mean_hirshfeld_moment_muB": 0.0}}, "upper Ir": {"Ir": {"atoms": 16, "mean_hirshfeld_moment_muB": 0.0}}}}, "the leads' deeper relaxed planes": {"lower Ti": {"Ti": {"atoms": 26, "mean_hirshfeld_moment_muB": 0.02}}, "upper Ir": {"Ir": {"atoms": 32, "mean_hirshfeld_moment_muB": 0.0}}}}, "notes": ["In r²SCAN, PBEsol, LAK and PBEsol+SOC: a crystal's potential in the slab strays from its bulk's by over 0.15 eV somewhere, so the slab may be too short.", "r²SCAN found moments of up to 1.5 μB in the stack and 1.5 μB in the lower half, counting the slab's far faces.", "PBEsol found moments of up to 0.8 μB in the stack and 0.9 μB in the lower half, counting the slab's far faces.", "RPBE found moments of up to 1.2 μB in the stack and 1.2 μB in the lower half, counting the slab's far faces."], "structure": {"about": "The relaxed slab. Its first 26 atoms and its next 32 are perfect crystal, which the lower and the upper lead continue.", "cell_A": [[10.7301, 0.0, 0.0], [-5.3651, 9.2926, 0.0], [0.0, 0.0, 34.0]], "atoms_A": [["Ti", 0.0, 0.0, 8.795], ["Ti", -0.825, 2.859, 8.795], ["Ti", -1.651, 5.718, 8.795], ["Ti", -2.476, 8.578, 8.795], ["Ti", 2.063, 2.144, 8.795], ["Ti", 1.238, 5.004, 8.795], ["Ti", 0.413, 7.863, 8.795], ["Ti", 4.952, 1.43, 8.795], ["Ti", 4.127, 4.289, 8.795], ["Ti", 3.302, 7.148, 8.795], ["Ti", 7.841, 0.715, 8.795], ["Ti", 7.016, 3.574, 8.795], ["Ti", 6.19, 6.433, 8.795], ["Ti", -4.127, 8.101, 6.5], ["Ti", 0.413, 1.668, 6.5], ["Ti", -0.413, 4.527, 6.5], ["Ti", -1.238, 7.386, 6.5], ["Ti", 3.302, 0.953, 6.5], ["Ti", 2.476, 3.812, 6.5], ["Ti", 1.651, 6.672, 6.5], ["Ti", 6.19, 0.238, 6.5], ["Ti", 5.365, 3.098, 6.5], ["Ti", 4.54, 5.957, 6.5], ["Ti", 3.714, 8.816, 6.5], ["Ti", 8.254, 2.383, 6.5], ["Ti", 7.429, 5.242, 6.5], ["Ir", 8.58, 2.089, 24.644], ["Ir", 5.897, 2.089, 24.644], ["Ir", 3.215, 2.089, 24.644], ["Ir", 0.532, 2.089, 24.644], ["Ir", -0.809, 4.412, 24.644], ["Ir", 7.239, 4.412, 24.644], ["Ir", 4.556, 4.412, 24.644], ["Ir", 1.874, 4.412, 24.644], ["Ir", 0.532, 6.735, 24.644], ["Ir", -2.15, 6.735, 24.644], ["Ir", 5.897, 6.735, 24.644], ["Ir", 3.215, 6.735, 24.644], ["Ir", 1.874, 9.058, 24.644], ["Ir", -0.809, 9.058, 24.644], ["Ir", -3.491, 9.058, 24.644], ["Ir", 4.556, 9.058, 24.644], ["Ir", -0.809, 2.863, 26.88], ["Ir", 7.239, 2.863, 26.88], ["Ir", 4.556, 2.863, 26.88], ["Ir", 1.874, 2.863, 26.88], ["Ir", 0.532, 5.187, 26.88], ["Ir", -2.15, 5.187, 26.88], ["Ir", 5.897, 5.187, 26.88], ["Ir", 3.215, 5.187, 26.88], ["Ir", 1.874, 7.51, 26.88], ["Ir", -0.809, 7.51, 26.88], ["Ir", -3.491, 7.51, 26.88], ["Ir", 4.556, 7.51, 26.88], ["Ir", 8.58, 0.54, 26.88], ["Ir", 5.897, 0.54, 26.88], ["Ir", 3.215, 0.54, 26.88], ["Ir", 0.532, 0.54, 26.88], ["Ti", -4.123, 8.004, 15.748], ["Ti", 0.332, 1.46, 15.733], ["Ti", -0.191, 4.556, 15.734], ["Ti", -1.114, 7.405, 15.727], ["Ti", 3.262, 0.84, 15.725], ["Ti", 2.503, 3.647, 15.73], ["Ti", 1.74, 6.718, 15.748], ["Ti", 6.118, 0.329, 15.726], ["Ti", 5.283, 3.144, 15.749], ["Ti", 4.542, 5.955, 15.693], ["Ti", 3.568, 8.873, 15.727], ["Ti", 8.112, 2.552, 15.731], ["Ti", 7.555, 5.344, 15.726], ["Ti", 5.37, 9.235, 13.422], ["Ti", -0.824, 2.858, 13.491], ["Ti", -1.609, 5.694, 13.452], ["Ti", -2.473, 8.533, 13.464], ["Ti", 2.025, 2.121, 13.452], ["Ti", 1.288, 5.031, 13.423], ["Ti", 0.452, 7.882, 13.464], ["Ti", 4.919, 1.449, 13.464], ["Ti", 4.1, 4.283, 13.412], ["Ti", 3.315, 7.173, 13.411], ["Ti", 7.844, 0.757, 13.451], ["Ti", 6.968, 3.599, 13.421], ["Ti", 6.209, 6.409, 13.411], ["Ti", -4.125, 8.1, 11.13], ["Ti", 0.402, 1.668, 11.147], ["Ti", -0.405, 4.514, 11.148], ["Ti", -1.229, 7.382, 11.14], ["Ti", 3.297, 0.948, 11.14], ["Ti", 2.48, 3.801, 11.134], ["Ti", 1.653, 6.67, 11.13], ["Ti", 6.192, 0.244, 11.14], ["Ti", 5.367, 3.096, 11.13], ["Ti", 4.542, 5.955, 11.125], ["Ti", 3.707, 8.818, 11.134], ["Ti", 8.263, 2.392, 11.147], ["Ti", 7.439, 5.247, 11.134], ["Ir", -0.813, 9.058, 17.852], ["Ir", -3.482, 9.135, 17.879], ["Ir", 4.624, 9.053, 17.91], ["Ir", 1.903, 9.0, 17.875], ["Ir", 5.956, 2.038, 17.881], ["Ir", 3.248, 2.145, 17.875], ["Ir", 0.546, 2.162, 18.006], ["Ir", 8.634, 2.041, 18.005], ["Ir", 7.197, 4.352, 17.909], ["Ir", 4.542, 4.438, 17.877], ["Ir", 1.84, 4.479, 17.911], ["Ir", -0.879, 4.391, 18.015], ["Ir", -2.22, 6.735, 17.877], ["Ir", 5.879, 6.713, 17.878], ["Ir", 3.24, 6.734, 17.877], ["Ir", 0.455, 6.708, 17.883], ["Ir", 5.895, 0.523, 20.197], ["Ir", 3.226, 0.548, 20.197], ["Ir", 0.555, 0.561, 20.214], ["Ir", 8.587, 0.509, 20.215], ["Ir", 7.242, 2.83, 20.214], ["Ir", 4.567, 2.852, 20.193], ["Ir", 1.895, 2.887, 20.216], ["Ir", -0.81, 2.862, 20.248], ["Ir", -2.186, 5.193, 20.217], ["Ir", 5.887, 5.173, 20.188], ["Ir", 3.205, 5.199, 20.187], ["Ir", 0.5, 5.197, 20.216], ["Ir", -0.827, 7.517, 20.198], ["Ir", -3.492, 7.525, 20.193], ["Ir", 4.569, 7.511, 20.188], ["Ir", 1.856, 7.504, 20.193], ["Ir", 7.241, 1.302, 22.434], ["Ir", 4.56, 1.315, 22.431], ["Ir", 1.883, 1.324, 22.435], ["Ir", 9.924, 1.311, 22.44], ["Ir", 8.574, 3.637, 22.44], ["Ir", 5.899, 3.635, 22.433], ["Ir", 3.222, 3.645, 22.432], ["Ir", 0.534, 3.644, 22.441], ["Ir", -0.823, 5.966, 22.434], ["Ir", 7.227, 5.965, 22.432], ["Ir", 4.555, 5.961, 22.428], ["Ir", 1.869, 5.96, 22.433], ["Ir", 0.53, 8.28, 22.431], ["Ir", -2.155, 8.288, 22.431], ["Ir", 5.897, 8.288, 22.433], ["Ir", 3.216, 8.274, 22.431]]}, "run_times": ["r²SCAN relaxation of a bulk crystal, in our DFT code, 2 runs (1 to 2 atoms): 6 to 11 s each on 8 vCPUs (AMD EPYC).", "r²SCAN relaxation of the bulk crystals on their common plane lattice, in our DFT code (1 atoms): 23 s on 16 vCPUs (AMD EPYC).", "search for the stack's forms with the learned potentials PET-MAD-XS and PET-MAD, 2 runs (145 atoms): 602 to 651 s each on 16 vCPUs (AMD EPYC).", "r²SCAN relaxation of the stack, in our DFT code, 8 runs (142 to 146 atoms): 20 to 103 s each on one H200.", "r²SCAN single point of a strained bulk crystal, in our DFT code, 2 runs (1 to 2 atoms): 19 to 28 s each on 16 vCPUs (AMD EPYC).", "r²SCAN single point, in our DFT code, 5 runs (65 to 145 atoms): 80 to 286 s each on one H200.", "r²SCAN relaxation of one of the parted halves, in our DFT code, 3 runs (65 to 80 atoms): 10 to 21 s each on one H200.", "PBEsol relaxation of a bulk crystal, in our DFT code (2 atoms): 9 s on 16 vCPUs (Intel Xeon).", "PBEsol relaxation of a bulk crystal, in our DFT code (1 atoms): 5 s on 8 vCPUs (AMD EPYC).", "PBEsol single point, in our DFT code, 3 runs (65 to 145 atoms): 24 to 67 s each on one H200.", "RPBE relaxation of a bulk crystal, in our DFT code (2 atoms): 14 s on 16 vCPUs (AMD EPYC).", "RPBE relaxation of a bulk crystal, in our DFT code (1 atoms): 5 s on 8 vCPUs (AMD EPYC).", "RPBE single point, in our DFT code, 3 runs (65 to 145 atoms): 18 to 41 s each on one H200.", "r²SCAN transmission in our DFT code (290 atoms): 214 s on one H200.", "PBEsol transmission in our DFT code (290 atoms): 131 s on one H200.", "LAK transmission in our DFT code (290 atoms): 222 s on one H200.", "PBEsol+SOC transmission in our DFT code (290 atoms): 789 s on one H200."]}